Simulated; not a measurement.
{"formula": "Cs2NiFeS4", "space_group": "Fddd", "property": "refractive index and optical absorption", "method": {"name": "r²SCAN+rVV10 by independent particles, moved to HSE06's gap, without excitons, local fields, phonons or spin–orbit coupling", "program": "dft", "known_error": "We have no test on magnets, and in our tests on 54 other crystals with direct gaps over 1.2 eV, it missed the refractive index measured below the gap by 3% on average."}, "notes": ["HSE06 can open a false gap in a magnetic chalcogenide, pnictide or intermetallic compound of V, Cr, Fe, Co or Ni that is really a metal, or make a real gap far too wide: in one of our tests three times the measured one.", "The onsets share the error of HSE06's gap. In our tests on 44 magnetic insulators of 3d metals, HSE06 missed the measured gap, mostly an edge of absorption, by 0.7 eV on average, and was usually too wide.", "Coordinates of k are in the reciprocal axes of the conventional cell.", "The remaining notes are on the crystal's structure and ground state.", "r²SCAN's large moments can open a gap in a chalcogenide or pnictide of Fe, Co or Ni that is really a metal, as FeSe is, though a real gap may also be over twice as wide.", "r²SCAN+rVV10 can choose the wrong magnetic order, or give one to a crystal that really has none."], "caution": "Some of these results are doubtful; see the notes after them.", "values": {"refractive_index_at_long_wavelengths": 2.49, "electronic_permittivity": 6.21, "refractive_index_at_589_nm": 2.53, "refractive_index_at_589_nm_by_polarisation": {"along a": 2.49, "along b": 2.89, "along c": 2.66}, "birefringence_at_long_wavelengths": 0.713, "birefringence_at_589_nm": 0.397, "abbe_number": null, "onset_of_direct_absorption_at_1_per_μm_eV": 1.65, "onset_above_band_gap_eV": 0.0, "onset_of_direct_absorption_at_10_per_μm_eV": 1.65, "direct_absorption_at_589_nm_per_μm": 28, "efficiency_of_an_ideal_solar_cell_0.5_μm_thick_by_direct_absorption_percent": 29.9}, "structure": {"origin_choice": 2, "cell": {"a": 5.516, "b": 13.582, "c": 24.091}, "sites": [["Cs", "16g", 0.125, 0.125, 0.3023], ["Ni", "8a", 0.125, 0.125, 0.125], ["Fe", "8b", 0.125, 0.125, 0.625], ["S", "32h", 0.1274, 0.2853, 0.8247]], "relaxed_in": "r²SCAN+rVV10", "starting_structure": "a calculated one from the Alexandria database"}, "ground_state": {"method": "r²SCAN+rVV10", "program": "dft", "energy_above_hull_meV_per_atom": 48, "magnetic_order": "antiferromagnetic"}, "notes_on_the_results": {"notes": ["Every transition is moved up by 0.97 eV, which makes the least direct gap 1.65 eV, as in HSE06. That is also its band gap.", "The transition across r²SCAN+rVV10's least direct gap, at the zone-boundary point k = (0.5, 0.5, 0.5), is weak: its Kane energy 2|p|²/m is 0.49 eV, as a mean over polarisations (1.4 along a, 0.01 along b and 0.00 along c). The first transition at that point whose mean Kane energy is 1 eV or more lies 2.54 eV higher. But absorption is strong just above that gap, so the transition across the least direct gap doesn't describe the edge.", "The polarisations' onsets lie close together: their spread, from where one reaches 1 per μm to where all do, is 0.06 eV.", "Up to 9 eV, the mean ε₂, smoothed by 0.1 eV, has 6 peaks, of which the lowest in energy and the most prominent are 5.3 at 1.7 eV, 6.6 at 2.0 eV, 4.0 at 2.9 eV and 4.1 at 4.5 eV.", "Light of 589 nm lies above the direct gap, so the index there is the real part of a complex one, which we haven't tested and which can change fast with the wavelength. The mean index doesn't rise from 656 nm to 486, where it is 3.02 and 1.98, so it has no Abbe number.", "Sunlight (AM1.5G) offers 24.0 mA/cm² above the band gap of 1.65 eV, of which a film 500 nm thick on a mirror, with no reflection at its front, absorbs 24.0. With only the radiative loss of a perfect absorber with that gap, a film's efficiency would be 29.9%. That is as uncertain as the absorption near the edge.", "The shift exceeds the gap that it corrects, so the strength of the absorption near the edge is uncertain. Where that absorption is strong, the index is uncertain too, even at long wavelengths. In a magnet one shift for all transitions is crude, and those within an ion's own shell, which colour many such crystals, are missing."]}, "run_times": {"this_property": ["HSE06 single point with band energies (16 atoms, 24 k-points, bands at 1 k-point, spin-polarised): 78 s on 16 vCPUs (Intel Xeon).", "r²SCAN+rVV10 single point with independent-particle optics (16 atoms, 80 k-points, 40-point k-mesh for the optics, 177 bands, k·p interpolation between the k-points, spin-polarised): 2.8 min on 16 vCPUs (Intel Xeon).", "r²SCAN+rVV10 single point with independent-particle optics (16 atoms, 80 k-points, 1 k-point for the optics, 45 empty bands, spin-polarised): 95 s on 16 vCPUs (Intel Xeon).", "Together these used 91 vCPU-minutes."]}}